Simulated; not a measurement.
{"formula": "K3CuCd2F9", "space_group": "C2/m", "property": "altermagnetism and spin splitting", "method": {"name": "r²SCAN+U (U = 3 eV on Cu)", "program": "dft", "known_error": "Its classing of a given order agreed with a second analysis for all 137 antiferromagnets in our tests, so it is as sure as the calculated order and structure."}, "notes": ["These values belong to the calculated collinear order, which may well not be the real one, and another order would have others.", "In the calculated order, spins are opposed in all of the Cu–Cu pairs at 5.99 Å and in none at 6.04 Å. The real crystal's pattern can be another.", "The remaining notes are on the crystal's structure and ground state.", "In our tests on five chlorides and bromides, the gap in r²SCAN with a U was up to 1.5 eV too narrow. We have tested no fluoride, whose gap may be several eV too narrow.", "r²SCAN+U can choose the wrong magnetic order, or give one to a crystal that really has none.", "With a U, an order of the d orbitals can distort a crystal far more than it really does."], "structure": {"cell": {"a": 10.344, "b": 6.035, "c": 7.372, "beta": 92.03}, "sites": [["K", "2a", 0, 0, 0], ["K", "4i", 0.3383, 0, 0.3257], ["Cu", "2c", 0, 0, 0.5], ["Cd", "4i", 0.3271, 0, 0.8164], ["F", "2b", 0, 0.5, 0], ["F", "4e", 0.25, 0.25, 0], ["F", "4i", 0.1264, 0, 0.6908], ["F", "8j", 0.1039, 0.2437, 0.3658]], "relaxed_in": "r²SCAN+U (U = 3 eV on Cu)", "starting_structure": "a calculated one from the Alexandria database"}, "values": {"is_altermagnet": false, "largest_spin_moment_within_a_sphere_μB": 0.81}, "ground_state": {"method": "r²SCAN+U", "program": "dft", "energy_above_hull_meV_per_atom": 21, "magnetic_order": "antiferromagnetic"}, "notes_on_the_results": {"notes": ["It isn't an altermagnet, since a translation takes one spin's atoms to the other's, which makes the two spins' bands the same at every k-point. None of the orders that were searched is one.", "The remaining notes are on the crystal's structure and ground state.", "The crystal's relaxation began in space group P-3m1 with 15 atoms in the primitive cell, and didn't keep that symmetry."]}}